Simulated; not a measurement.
{"formula": "GaN", "space_group": "P4_2/mnm", "property": "band gap", "method": {"name": "HSE06, without phonons or spin–orbit coupling, but for the values that name the coupling", "program": "dft", "known_error": "In our tests on 150 semiconductors to which it gave 1 to 4 eV, HSE06 missed the measured gap by 0.3 eV on average, and was up to about 1 eV too narrow in ionic ones."}, "structure": {"cell": {"a": 5.468, "c": 3.182}, "sites": [["Ga", "4f", 0.1792, 0.1792, 0], ["N", "4g", 0.1828, 0.8172, 0]], "relaxed_in": "r²SCAN", "starting_structure": "a calculated one from the Alexandria database"}, "values": {"band_gap_eV": 3.19, "gap_type": "direct", "valence_top_at": "Γ", "conduction_bottom_at": "Γ", "least_direct_gap_eV": 3.19, "band_gap_with_spin_orbit_eV": 3.19}, "measured": ["Measured on GaN (P63mc): band gap 3.36 eV (300 K, direct).", "Measured on GaN (hexagonal, P63mc): band gap 3.4 eV.", "Measured on GaN (hexagonal, P63mc): band gap 3.36 eV (300 K).", "Measured on GaN (hexagonal, P63mc): band gap 3.44 eV (298 K).", "Measured on GaN (phase not stated): band gap 3.27 eV (direct, Γ point, cubic form implied by X and L points).", "Measured on GaN (P63mc): band gap 3.44 eV (direct)."], "ground_state": {"method": "r²SCAN", "program": "dft", "energy_above_hull_meV_per_atom": 56, "band_gap_eV": 2.34, "magnetic_order": "none"}, "notes_on_the_results": {"notes": ["Spin–orbit coupling doesn't change the gap in r²SCAN on this structure, and so is taken not to change HSE06's.", "The remaining notes are on the crystal's structure and ground state.", "The crystal lies 56 meV per atom above another structure of this formula, one from the Materials Project in space group P6_3mc."]}, "run_times": {"this_property": ["HSE06 single point with band energies (8 atoms, 108 k-points, bands at 1 k-point): 11 s on 16 vCPUs (AMD EPYC).", "r²SCAN+SOC single point with band energies (8 atoms, 90 k-points, with a search for the band edges over many further k-points): 6 s on 16 vCPUs (AMD EPYC).", "Together these used 4.5 vCPU-minutes.", "Of these, the runs added for a study of the band edges with spin–orbit coupling (methods run: r²SCAN+SOC) used 96 vCPU-seconds.", "A calculation may also rest on runs that weren't added for it."]}}